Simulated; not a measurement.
{"formula": "Ba2MnMoO6", "space_group": "Fm-3m", "property": "band gap", "method": {"name": "HSE06, without phonons or spin–orbit coupling", "program": "dft", "known_error": "In our tests on 44 magnetic insulators of 3d metals, HSE06 missed the measured gap, mostly an edge of absorption, by 0.7 eV on average, and was usually too wide."}, "notes": ["Whether the gap is direct is judged in the zone of the magnetic cell, which is twice as large as the crystal's primitive cell and folds its bands.", "The remaining notes are on the crystal's structure and ground state.", "r²SCAN+U can choose the wrong magnetic order, or give one to a crystal that really has none."], "values": {"band_gap_eV": 2.38, "gap_type": "direct", "least_direct_gap_eV": 2.38, "sizes_of_the_largest_moments_within_atomic_spheres_μB": {"Mn": 4.23}}, "measured": ["Measured: ordered moment 3.87 μB (for Mn, 1.5 K, neutron powder diffraction).", "Measured: ordered moment 3.87 μB (for Mn, in a non-collinear model, at 1.5 K, by neutron diffraction, on a powder)."], "structure": {"cell": {"a": 8.202}, "sites": [["Ba", "8c", 0.25, 0.25, 0.25], ["Mn", "4a", 0, 0, 0], ["Mo", "4b", 0.5, 0.5, 0.5], ["O", "24e", 0.2653, 0, 0]], "relaxed_in": "r²SCAN+U (U = 1.7 eV on Mn and 2.7 eV on Mo)", "starting_structure": "a measured one from the Crystallography Open Database"}, "ground_state": {"method": "r²SCAN+U", "program": "dft", "energy_above_hull_meV_per_atom": 0, "band_gap_eV": 1.53, "magnetic_order": "antiferromagnetic"}, "run_times": {"this_property": ["HSE06 single point with band energies (20 atoms, 36 k-points, bands at 1 k-point, spin-polarised): 3.3 min on 16 vCPUs (Intel Xeon)."]}}